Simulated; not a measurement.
{"formula": "LaCo2Zn", "space_group": "Pmma", "property": "magnetic ground state among collinear orders", "method": {"name": "r²SCAN", "program": "dft", "known_error": "On metals of V to Ni other than oxides and halides in our tests, it told rightly whether a magnet has a net moment or is an antiferromagnet in 82 of 96, made strong magnets' net moments 14% too large on average, and gave moments to 13 of 22 that have no magnetic order. Its competing phases and elements may have used one too. Put on one zero, their energies agreed within 0.13 meV per atom in nine of ten, but about one magnetic run in fifty ended in another state."}, "notes": ["The moments are spins alone, and a site's is that within a sphere whose radius is about 0.4 of its atom's shortest bond.", "A label such as Co1 counts that element's sites, in the structure's order.", "The polarisation is averaged over about 0.1 eV.", "Moments that are too large can reverse the polarisation's sign, as they do in iron.", "In our tests r²SCAN made most magnetic metals' net moments too large, a few by over half. A weak moment can be several times too large, and even a large one may not be real."], "caution": "Some of these results are doubtful; see the notes after them.", "values": {"magnetic_order": "ferromagnetic", "kind_of_order_is_decided_in_this_method": false, "net_moment_μB_per_formula_unit": 3.05, "magnetisation_T": 0.49, "site_moments_μB": {"La": -0.1, "Co1": 1.89, "Co2": 1.74}, "spin_polarisation_at_fermi_level_percent": 7, "list_of_orders": [{"order": "parallel spins", "energy_meV_per_magnetic_atom": 0}, {"order": "spins opposed in none of the Co1–Co2 pairs at 2.41 Å, none of the Co2–Co2 pairs at 2.71 Å and all at 6.66 Å", "energy_meV_per_magnetic_atom": 1.4}, {"order": "spins opposed in 1/4 of the Co1–Co2 pairs at 2.41 Å, half of the Co2–Co2 pairs at 2.71 Å and half at 6.66 Å", "energy_meV_per_magnetic_atom": 155}]}, "structure": {"cell": {"a": 5.017, "b": 3.978, "c": 7.219}, "sites": [["La", "2e", 0.25, 0, 0.3231], ["Co", "2b", 0, 0.5, 0], ["Co", "2e", 0.25, 0, 0.9276], ["Zn", "2f", 0.25, 0.5, 0.6911]], "relaxed_in": "r²SCAN", "starting_structure": "a calculated one from the Alexandria database"}, "ground_state": {"method": "r²SCAN", "program": "dft", "energy_above_hull_meV_per_atom": 0}, "notes_on_the_results": {"notes": ["By their coarse meshes of k-points, the list's energies can be several meV off.", "The magnetic order is undecided, since the lowest states are too close to rank with confidence. One of them has opposed spins and no net moment, and the values are for another.", "This is the lowest state found from 20 collinear starts. The list's distances and energies, per Co, are from rougher runs with fewer k-points, on the structure relaxed from parallel spins. With the full k-points, and relaxed only where that promised a gain, the best other state lies 2.0 meV per Co higher. The list leaves out further states, from +179 up."]}}